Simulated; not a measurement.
{"formula": "K2SrPuF8", "space_group": "I-4m2", "property": "effective masses", "method": {"name": "r²SCAN without spin–orbit coupling or phonons, as the bare bands' conductivity masses, averaged over each edge's carriers at 300 K", "program": "The DFT code and BoltzTraP2 26.3.1"}, "notes": ["A carrier's mass is the harmonic mean over directions.", "The distance to the next band is the least at one k-point, among the states within 0.1 eV of the edge.", "A density-of-states mass is that of one band with both spins which would hold as many carriers.", "The moments are held in their order, which a real crystal may have lost at 300 K. Another order, even of nearly the same energy, can halve or double a heavy mass.", "Values are capped at 50 mₑ. A heavier mass is only rough, and the interpolation's noise can make it far too light.", "In reality an actinide's 5f bands are much changed by spin–orbit coupling and by correlation, which are left out, so the figures for any edge that is made of them are only a rough guide.", "Coordinates of k are in the reciprocal axes of the conventional cell.", "The remaining notes are on the crystal's structure and ground state.", "A partly filled 5f shell has several states in r²SCAN, and a calculation can end in one that is up to 0.1 eV per atom above the lowest, with another gap and another ranking of the magnetic orders.", "r²SCAN puts the filled 5f levels of plutonium too high and the empty ones too low, so the real gap may be much wider than r²SCAN's, as it was by 1.5 to 2 eV in our tests of three dioxides.", "With spin–orbit coupling a gap in r²SCAN is usually too narrow, so it needn't be nearer the real one than the gap without.", "r²SCAN can choose the wrong magnetic order, or give one to a crystal that really has none."], "caution": "Some of these results are doubtful; see the notes after them.", "structure": {"cell": {"a": 5.878, "c": 11.359}, "sites": [["K", "2a", 0, 0, 0], ["K", "2c", 0, 0.5, 0.25], ["Sr", "2b", 0, 0, 0.5], ["Pu", "2d", 0, 0.5, 0.75], ["F", "16j", 0.214, 0.2708, 0.6323]], "relaxed_in": "r²SCAN", "starting_structure": "a calculated one from the Alexandria database"}, "values": {"electron_mass_mₑ": "over 50", "electron_masses_by_direction_mₑ": {"in the ab plane": "over 50", "along c": "over 50"}, "electron_density_of_states_mass_mₑ": 28, "effective_density_of_conduction_states_at_300_K_per_cm3": 3.6e+21, "conduction_bottom_at": "zone-boundary point k = (0.5, 0, 0.5)", "distance_to_the_next_conduction_band_of_its_spin_eV": 0.0, "distance_to_the_conduction_bottom_of_the_other_spin_eV": 1.1, "hole_mass_mₑ": 35, "hole_masses_by_direction_mₑ": {"in the ab plane": "over 50", "along c": 19}, "hole_density_of_states_mass_mₑ": 15, "effective_density_of_valence_states_at_300_K_per_cm3": 1.5e+21, "valence_top_at": "Γ", "distance_to_the_next_valence_band_of_its_spin_eV": 0.14, "distance_to_the_valence_top_of_the_other_spin_eV": 1.9}, "ground_state": {"method": "r²SCAN", "program": "dft", "energy_above_hull_meV_per_atom": 9, "magnetic_order": "ferromagnetic", "kind_of_order_is_decided_in_this_method": false}, "notes_on_the_results": {"notes": ["Spin–orbit coupling, which is left out, takes much of r²SCAN's gap, so the real masses may be far from these, and even several times lighter.", "Electrons, whose edge lies at the zone-boundary point k = (0.5, 0, 0.5): 69 mₑ in the ab plane and 4000 along c, with a harmonic mean of 100. Their density-of-states mass, that of one band with both spins which would hold as many carriers as all their valleys do, is 27.6 mₑ. At the edge's own wavevector, the next band of its spin lies 0.05 eV higher. Among the states within 0.1 eV of the edge, that vertical distance falls to zero. The other spin's edge lies about 1.10 eV higher.", "Holes, whose edge lies at Γ: 63 mₑ in the ab plane and 18.7 along c, with a harmonic mean of 35.2. Their density-of-states mass, that of one band with both spins which would hold as many carriers as all their valleys do, is 15.0 mₑ. At the edge's own wavevector, the next band of its spin lies 0.21 eV lower. Among the states within 0.1 eV of the edge, that vertical distance falls to about 0.14 eV. The other spin's edge lies about 1.90 eV lower.", "The gap of these bands, 1.64 eV, is well under HSE06's, 3.92, so their edges may be other states than the real ones, or have other shapes.", "The remaining notes are on the crystal's structure and ground state.", "The ground state's moments on plutonium are the spins alone, without the orbital moments that spin–orbit coupling brings. The real moments on plutonium, and their order, may be quite different, or they may vanish.", "The magnetic order is undecided, since the lowest states are too close to rank with confidence."], "on_the_method": {"known_error": "We have no test on magnets or on bands as narrow as its electrons' and holes', whose masses depend strongly on the functional, and whose real carriers often hop as small polarons."}}, "run_times": {"this_property": ["r²SCAN single point with band energies, 4 runs (12 atoms, 256 k-points, spin-polarised): from 27 s (bands at 30 k-points) to 97 s (bands at 320 k-points) on 16 vCPUs (Intel Xeon), summing to 4.1 min.", "r²SCAN single point with band energies (12 atoms, 256 k-points, bands at 1 k-point, spin-polarised): 69 s on 4 vCPUs (Intel Xeon).", "BoltzTraP2, band interpolation and Boltzmann transport (12 atoms, 5 bands, 64 irreducible k-points): 5 s on 4 vCPUs (Intel Xeon).", "Together these used 71 vCPU-minutes."]}}